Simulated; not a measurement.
{"formula": "Ca2CuFeO3Se", "space_group": "P4/nmm", "property": "infrared spectrum", "method": {"name": "r²SCAN, from the harmonic vibrations at Γ and the Born charges, with those charges from Berry phases, and with the electronic permittivity in PBEsol+U (U = 3.5 eV on Fe)", "program": "dft", "known_error": "In our tests of r²SCAN on 200 measured infrared and Raman lines of 41 crystals, half of the frequencies were within 1.6% and nine in ten within 7%, soft ones worst, but no intensity was compared with a measurement; none of those tests was on a magnet."}, "notes": ["By symmetry, the optical modes are 6A1g + 2B1g + 8Eg, seen in Raman spectra alone; 6A2u + 7Eu, seen in infrared spectra alone; and B2u, seen in neither.", "Only a few kinds of bond are examined in naming a mode's motion, so it may also stretch others.", "The magnetic order has less symmetry than the atoms, and the modes are averaged over its domains, so any splitting that it causes is left out.", "The lines are at their harmonic, transverse frequencies. Stability away from Γ wasn't calculated. Intensities are areas, averaged over directions and for a mole of the formula as it's written. A relative one has the largest as 100, and is null where symmetry forbids the line. Brackets give the direction of the field that is absorbed. Only the main shares of the kinetic energy are given.", "The remaining notes are on the crystal's structure and ground state.", "r²SCAN can choose the wrong magnetic order, or give one to a crystal that really has none."], "caution": "Some of these results are doubtful; see the notes after them.", "values": {"infrared_active_lines": 13, "strongest_line_cm-1": 298, "its_intensity_km_per_mol": 1697, "total_intensity_km_per_mol": 6352, "highest_polar_longitudinal_frequency_cm-1": 736, "lines": [{"frequency_cm-1": 29, "symmetry": "Eu (⊥ c)", "relative_intensity": 40, "raman_active": false, "kinetic_energy": "Ca 64%, O 32%"}, {"frequency_cm-1": 56, "symmetry": "Eg", "relative_intensity": null, "raman_active": true, "kinetic_energy": "Ca 56%, Fe 15%"}, {"frequency_cm-1": 60, "symmetry": "Eu (⊥ c)", "relative_intensity": 3, "raman_active": false, "kinetic_energy": "Cu 52%, O 24%"}, {"frequency_cm-1": 71, "symmetry": "Eg", "relative_intensity": null, "raman_active": true, "kinetic_energy": "Ca 39%, Se 24%, Cu 22%"}, {"frequency_cm-1": 87, "symmetry": "A2u (∥ c)", "relative_intensity": 2, "raman_active": false, "kinetic_energy": "Cu 35%, Se 20%, Ca 20%"}, {"frequency_cm-1": 101, "symmetry": "B1g", "relative_intensity": null, "raman_active": true, "kinetic_energy": "Cu 100%"}, {"frequency_cm-1": 101, "symmetry": "Eg", "relative_intensity": null, "raman_active": true, "kinetic_energy": "Cu 32%, O 26%, Fe 19%"}, {"frequency_cm-1": 118, "symmetry": "Eu (⊥ c)", "relative_intensity": 1, "raman_active": false, "kinetic_energy": "Se 57%, Cu 25%"}, {"frequency_cm-1": 136, "symmetry": "A1g", "relative_intensity": null, "raman_active": true, "kinetic_energy": "Fe 35%, Ca 23%, O 23%"}, {"frequency_cm-1": 162, "symmetry": "Eg", "relative_intensity": null, "raman_active": true, "kinetic_energy": "Se 47%, Cu 37%"}, {"frequency_cm-1": 163, "symmetry": "Eu (⊥ c)", "relative_intensity": 10, "raman_active": false, "kinetic_energy": "Ca 56%, O 31%"}, {"frequency_cm-1": 166, "symmetry": "A2u (∥ c)", "relative_intensity": 12, "raman_active": false, "kinetic_energy": "Se 48%, Cu 43%"}, {"frequency_cm-1": 187, "symmetry": "A1g", "relative_intensity": null, "raman_active": true, "kinetic_energy": "Se 70%, Fe 23%"}, {"frequency_cm-1": 196, "symmetry": "Eg", "relative_intensity": null, "raman_active": true, "kinetic_energy": "Ca 57%, O 19%"}, {"frequency_cm-1": 223, "symmetry": "Eu (⊥ c)", "relative_intensity": 8, "raman_active": false, "kinetic_energy": "Ca 41%, Fe 32%, O 26%"}, {"frequency_cm-1": 228, "symmetry": "A1g", "relative_intensity": null, "raman_active": true, "kinetic_energy": "Ca 73%"}, {"frequency_cm-1": 235, "symmetry": "A2u (∥ c)", "relative_intensity": 15, "raman_active": false, "kinetic_energy": "Ca 66%, Fe 25%"}, {"frequency_cm-1": 239, "symmetry": "B2u", "relative_intensity": null, "raman_active": false, "kinetic_energy": "O 100%"}, {"frequency_cm-1": 240, "symmetry": "B1g", "relative_intensity": null, "raman_active": true, "kinetic_energy": "O 100%"}, {"frequency_cm-1": 251, "symmetry": "Eg", "relative_intensity": null, "raman_active": true, "kinetic_energy": "O 64%, Ca 24%"}, {"frequency_cm-1": 258, "symmetry": "A2u (∥ c)", "relative_intensity": 3, "raman_active": false, "kinetic_energy": "Ca 70%, O 16%"}, {"frequency_cm-1": 298, "symmetry": "Eu (⊥ c)", "relative_intensity": 100, "raman_active": false, "kinetic_energy": "O 69%, Fe 27%"}, {"frequency_cm-1": 299, "symmetry": "Eg", "relative_intensity": null, "raman_active": true, "kinetic_energy": "O 67%, Fe 28%"}, {"frequency_cm-1": 301, "symmetry": "A1g", "relative_intensity": null, "raman_active": true, "kinetic_energy": "Ca 91%"}, {"frequency_cm-1": 393, "symmetry": "A2u (∥ c)", "relative_intensity": 48, "raman_active": false, "kinetic_energy": "O 63%, Fe 30%"}, {"frequency_cm-1": 459, "symmetry": "A1g", "relative_intensity": null, "raman_active": true, "kinetic_energy": "O 79%"}, {"frequency_cm-1": 599, "symmetry": "Eu (⊥ c)", "relative_intensity": 74, "raman_active": false, "kinetic_energy": "O 94%", "motion": "stretches Fe–O"}, {"frequency_cm-1": 599, "symmetry": "Eg", "relative_intensity": null, "raman_active": true, "kinetic_energy": "O 94%", "motion": "stretches Fe–O"}, {"frequency_cm-1": 674, "symmetry": "A2u (∥ c)", "relative_intensity": 58, "raman_active": false, "kinetic_energy": "O 88%", "motion": "stretches Fe–O"}, {"frequency_cm-1": 678, "symmetry": "A1g", "relative_intensity": null, "raman_active": true, "kinetic_energy": "O 88%", "motion": "stretches Fe–O"}]}, "structure": {"origin_choice": 2, "cell": {"a": 3.835, "c": 15.341}, "sites": [["Ca", "2c", 0.25, 0.25, 0.199], ["Ca", "2c", 0.25, 0.25, 0.4158], ["Cu", "2a", 0.75, 0.25, 0], ["Fe", "2c", 0.25, 0.25, 0.6836], ["O", "2c", 0.25, 0.25, 0.5608], ["O", "4f", 0.75, 0.25, 0.2947], ["Se", "2c", 0.25, 0.25, 0.896]], "relaxed_in": "r²SCAN", "starting_structure": "a calculated one from the Open Quantum Materials Database"}, "ground_state": {"method": "r²SCAN", "program": "dft", "energy_above_hull_meV_per_atom": 11, "magnetic_order": "antiferromagnetic"}, "notes_on_the_results": {"notes": ["HSE06 gave no electronic permittivity. The response to a field didn't converge with the k-points of our usual mesh, and no finer one was run. So PBEsol stood in for HSE06, with a U of 3.5 eV on Fe. In our tests PBEsol+U's value was 8 to 34% above HSE06's in seven magnets, and 81% in one with a narrow gap, so it doesn't compare well with another crystal's in HSE06.", "The Born charges, as means over directions and each element's atoms, are 2.64 for Ca, 0.79 for Cu, 3.89 for Fe, −2.66 for O and −1.98 for Se. A line's dipole needn't follow from the mean Born charges, since their principal values run from 2.30 to 3.42 for Ca and from −4.16 to −1.76 for O.", "The polar mode at 29 cm⁻¹ is so soft that a small error in the forces would move it far.", "The remaining notes are on the crystal's structure and ground state.", "Without a U, the gap in r²SCAN of a compound with moments on an open d shell can be several times too narrow."]}, "run_times": {"this_property": ["r²SCAN finite-difference Γ-point phonons with their ground state, 2 runs (32 atoms, spin-polarised): 51 min (100 k-points) and 3.3 h (324 k-points) on 16 vCPUs (AMD EPYC).", "r²SCAN single point with Berry-phase polarisation, 21 runs (32 atoms, 147 k-points, spin-polarised): 4.0 to 12 min each on 16 vCPUs, summing to 3.0 h.", "HSE06 single point (32 atoms, 16 k-points, spin-polarised): 1.8 min on 16 vCPUs (AMD EPYC).", "HSE06 DFPT permittivity and Born charges with their ground state (32 atoms, 16 k-points, spin-polarised): 40 min on 32 vCPUs (AMD EPYC).", "PBEsol+U single point (32 atoms, 18 k-points, spin-polarised): 29 s on 4 vCPUs (AMD EPYC).", "PBEsol+U single point (32 atoms, 100 k-points, spin-polarised): 32 s on 16 vCPUs (AMD EPYC).", "PBEsol+U single point with band energies, 6 runs (32 atoms, 100 k-points, spin-polarised): from 31 s to 76 s (both of those: bands at 16 k-points) on 16 vCPUs, summing to 4.7 min.", "PBEsol+U DFPT permittivity and Born charges with their ground state (32 atoms, 100 k-points, 400-point k-mesh for the field's response in a reduced basis, spin-polarised): 23 min on 32 vCPUs (Intel Xeon).", "Together these used 149 vCPU-hours."]}}